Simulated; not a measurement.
{"formula": "NiPd12Bi3", "space_group": "P4/mmm", "property": "orbital make-up of the electronic states", "method": {"name": "r²SCAN, with Löwdin's projections of the states", "program": "our DFT code", "known_error": "In our tests on 61 crystals, our DFT code and VASP agreed within 0.05 eV on a centre and 1 point on a share nine times in ten, but another choice of orbitals often changes a share by 10 to 60% of itself, and typically moves a centre by 0.1 eV, or by 0.3 for an early metal's d and 0.7 for a metal's p."}, "notes": ["Our DFT code projects the states on free atoms' orbitals, made orthogonal by Löwdin's method, and our own script averages over energy, so counts and shares are approximate.", "A shell's centre is the mean energy of the middle 80% of its filled states, over all its element's atoms, and its marks are the means around their 10% and 90% points. Its count includes its share of the bonds, so a formally empty shell has one too.", "Energies are from the Fermi level, and states are counted down to −12 eV, or −17 for Bi 6s and Bi 6p. A shell may have gaps between its marks, so its centre is a mean and needn't be a level. Weight in a distant band can pull a mark far out, and the centre too.", "Densities of states are of both spins, and are converged to about 5%, except beside narrow peaks and in dips. Those at the Fermi level are averaged over about 0.1 eV, so beside a steep edge they take in its tail.", "The rest of the states lies in shells that aren't named, such as most elements' outer s, or in no orbital, as between the atoms. Most metals' empty p shells aren't projected on, so their neighbours' counts and shares take in part of that weight.", "These states are calculated without spin–orbit coupling, which would split Bi 6p.", "The remaining notes are on the crystal's structure and ground state.", "r²SCAN can give a metal moments that are too large, or that the real one lacks, and can choose the wrong order."], "structure": {"cell": {"a": 4.048, "c": 16.088}, "sites": [["Ni", "1a", 0, 0, 0], ["Pd", "1c", 0.5, 0.5, 0], ["Pd", "1d", 0.5, 0.5, 0.5], ["Pd", "2h", 0.5, 0.5, 0.2483], ["Pd", "4i", 0, 0.5, 0.1128], ["Pd", "4i", 0, 0.5, 0.3721], ["Bi", "1b", 0, 0, 0.5], ["Bi", "2g", 0, 0, 0.233]], "relaxed_in": "r²SCAN", "starting_structure": "a calculated one from the Alexandria database"}, "values": {"filled_shells": {"Ni 3d": {"electrons_per_atom": 8.6, "centre_eV": -2.23, "lower_mark_eV": -4.0, "upper_mark_eV": -0.6}, "Pd 4d": {"electrons_per_atom": 9.4, "centre_eV": -2.73, "lower_mark_eV": -4.6, "upper_mark_eV": -1.0}, "Bi 6s": {"electrons_per_atom": 1.7, "centre_eV": -11.36, "lower_mark_eV": -12.6, "upper_mark_eV": -2.5}, "Bi 6p": {"electrons_per_atom": 2.9, "centre_eV": -4.64, "lower_mark_eV": -6.2, "upper_mark_eV": -1.5}}, "states_at_the_fermi_level_per_eV_per_atom": 0.44, "mean_states_per_eV_per_atom_in_ranges_from_the_fermi_level": {"−1.5 to 0 eV": 1.12, "−0.3 to 0 eV": 0.6, "0 to 0.3 eV": 0.33, "0 to 1.5 eV": 0.44}, "shares_at_the_fermi_level_percent": {"Ni 3d": 43, "Pd 4d": 41, "Bi 6p": 10, "Bi 6s": 1, "the rest": 5}, "states_at_the_fermi_level_per_eV_per_atom_of_its_element": {"Ni 3d": 3.04, "Pd 4d": 0.24, "Bi 6s": 0.029, "Bi 6p": 0.22}}, "ground_state": {"method": "r²SCAN", "program": "our DFT code", "energy_above_hull_meV_per_atom": 30, "magnetic_order": "antiferromagnetic"}, "notes_on_the_results": {"notes": ["Within 1.5 eV of the Fermi level the density of states, per eV and atom and averaged over about 0.1 eV, is highest (1.97) at the lower end of that range. Within 1.5 eV of the Fermi level it is lowest (0.28) at +0.15 eV."]}, "run_times": {"this_property": ["Our DFT code, r²SCAN single point with density of states, with its SCF unconverged (32 atoms, 135 k-points, 512-point k-mesh for the density of states, spin-polarised): 9.8 min on 16 vCPUs (Intel Xeon).", "Our DFT code, r²SCAN single point with density of states (32 atoms, 135 k-points, 512-point k-mesh for the density of states, spin-polarised): 34 min on 32 vCPUs (Intel Xeon).", "Together these used 21 vCPU-hours."]}}